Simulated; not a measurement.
{"formula": "V2Mo6Cr", "space_group": "P-3m1", "property": "Bader charges", "method": {"name": "r²SCAN, with Bader's analysis of the density", "program": "our DFT code", "known_error": "In our tests on over 100 crystals, our DFT code's and VASP's mean charges of an element differed by 0.01 e in the median, and by about 0.3 e at most, in perchlorates, where our DFT code's match a calculation with all the electrons."}, "notes": ["Sites are numbered by element in the order of the structure's list, and are given only where an element's atoms differ by 0.05 e or more.", "A Bader charge is not an oxidation state: in a salt it's usually smaller, and in an alloy it also counts how the atoms share the space.", "Our own script averages the atoms' charges, and gives any maximum of the density on a bond between two like atoms of a non-metal or metalloid to those atoms.", "Electrons between the atoms, as in an electride, count as an atom's unless the density has a maximum there.", "The remaining notes are on the crystal's structure and ground state.", "r²SCAN puts the magnetic metals Cr, Fe and Co too low in energy beside many of their compounds, so one that has been made can seem unstable, most of all where that element is among its competing phases."], "structure": {"cell": {"a": 4.364, "c": 7.984}, "sites": [["V", "2d", "1/3", "2/3", 0.445], ["Mo", "2c", 0, 0, 0.3338], ["Mo", "2d", "1/3", "2/3", 0.109], ["Mo", "2d", "1/3", "2/3", 0.7762], ["Cr", "1a", 0, 0, 0]], "relaxed_in": "r²SCAN", "starting_structure": "a calculated one from the Alexandria database"}, "values": {"mean_charges_e": {"V": 0.62, "Mo": -0.25, "Cr": 0.23}, "charges_of_unlike_sites_e": {"Mo1": -0.36, "Mo2": -0.15, "Mo3": -0.23}, "mean_basin_volumes_Å3": {"V": 11.2, "Mo": 16.3, "Cr": 11.7}}, "ground_state": {"method": "r²SCAN", "program": "our DFT code", "energy_above_hull_meV_per_atom": 76, "magnetic_order": "none"}, "run_times": {"this_property": ["Our DFT code, r²SCAN single point with Bader charges (9 atoms, 847 k-points): 31 s on 4 vCPUs (AMD EPYC)."]}}